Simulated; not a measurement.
{"formula": "YNi2As2", "space_group": "I4/mmm", "property": "orbital make-up of the electronic states", "method": {"name": "r²SCAN, with Löwdin's projections of the states", "program": "our DFT code", "known_error": "In our tests on 61 crystals, our DFT code and VASP agreed within 0.05 eV on a centre and 1 point on a share nine times in ten, but another choice of orbitals often changes a share by 10 to 60% of itself, and typically moves a centre by 0.1 eV, or by 0.3 for an early metal's d and 0.7 for a metal's p."}, "notes": ["Our DFT code projects the states on free atoms' orbitals, made orthogonal by Löwdin's method, and our own script averages over energy, so counts and shares are approximate.", "A shell's centre is the mean energy of the middle 80% of its filled states, over all its element's atoms, and its marks are the means around their 10% and 90% points. Its count includes its share of the bonds, so a formally empty shell has one too.", "Energies are from the Fermi level, and states are counted down to −12 eV, or −17 for Y 4d, As 4s and As 4p. A shell may have gaps between its marks, so its centre is a mean and needn't be a level. Weight in a distant band can pull a mark far out, and the centre too.", "Densities of states are of both spins, and are converged to about 5%, except beside narrow peaks and in dips. Those at the Fermi level are averaged over about 0.1 eV, so beside a steep edge they take in its tail.", "The rest of the states lies in shells that aren't named, such as most elements' outer s, or in no orbital, as between the atoms. Most metals' empty p shells aren't projected on, so their neighbours' counts and shares take in part of that weight.", "The d shell of Y is wide enough to take in part of the neighbours' states, so its weight in the filled states and at the Fermi level can be too high."], "caution": "The crystal's structure or ground state is in some doubt; see the notes after the results.", "structure": {"cell": {"a": 4.013, "c": 9.862}, "sites": [["Y", "2a", 0, 0, 0], ["Ni", "4d", 0, 0.5, 0.25], ["As", "4e", 0, 0, 0.3705]], "relaxed_in": "r²SCAN", "starting_structure": "a calculated one from the Open Quantum Materials Database"}, "values": {"filled_shells": {"Y 4d": {"electrons_per_atom": 2.2, "centre_eV": -3.28, "lower_mark_eV": null, "upper_mark_eV": -0.5}, "Ni 3d": {"electrons_per_atom": 8.9, "centre_eV": -2.25, "lower_mark_eV": -4.2, "upper_mark_eV": -0.8}, "As 4s": {"electrons_per_atom": 1.6, "centre_eV": -12.58, "lower_mark_eV": -13.9, "upper_mark_eV": -7.9}, "As 4p": {"electrons_per_atom": 3.7, "centre_eV": -4.97, "lower_mark_eV": -7.1, "upper_mark_eV": -2.0}}, "states_at_the_fermi_level_per_eV_per_atom": 0.33, "mean_states_per_eV_per_atom_in_ranges_from_the_fermi_level": {"−1.5 to 0 eV": 0.72, "−0.3 to 0 eV": 0.38, "0 to 0.3 eV": 0.29, "0 to 1.5 eV": 0.35}, "shares_at_the_fermi_level_percent": {"Ni 3d": 47, "As 4p": 23, "Y 4d": 21, "As 4s": 3, "the rest": 6}, "states_at_the_fermi_level_per_eV_per_atom_of_its_element": {"Y 4d": 0.34, "Ni 3d": 0.39, "As 4s": 0.023, "As 4p": 0.19}}, "ground_state": {"method": "r²SCAN", "program": "our DFT code", "energy_above_hull_meV_per_atom": 69, "magnetic_order": "none"}, "notes_on_the_results": {"notes": ["Part of Y 4d lies far down, among the s bands, which pull its lower mark down to −10.0 eV, so that isn't given as a value.", "Within 1.5 eV of the Fermi level the density of states, per eV and atom and averaged over about 0.1 eV, is highest (1.55) at −0.80 eV. It stays above half of that from −1.03 to −0.58 eV. Within 1.5 eV of the Fermi level it is lowest (0.27) at +1.35 eV.", "The remaining notes are on the crystal's structure and ground state.", "Another structure of this formula, one built by analogy with a form of SmNi₂As₂, in space group P4/nmm, lies 22 meV per atom below the crystal."]}, "run_times": {"this_property": ["Our DFT code, r²SCAN single point with density of states (5 atoms, 10×10×10 k-mesh, 18×18×18 k-mesh for the density of states): 41 s on 4 vCPUs (AMD EPYC)."]}}